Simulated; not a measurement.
{"formula": "Ca3Hf2ZrN6", "space_group": "C2/m", "property": "phonon spectrum", "method": {"name": "harmonic phonons by finite displacements in r²SCAN", "program": "The DFT code for the forces and phonopy 4.13 for the interpolation, with our own scripts for the force constants and sums", "known_error": "In our tests of r²SCAN on insulators without moments, the highest optical frequency at Γ, without any longitudinal shift, was typically 1.3% from the measured one (91 crystals) and the entropy at 298 K 1.2% (62), with nine in ten within about 6 and 4%, but one soft polar mode was 30% too low."}, "notes": ["The force constants are from frozen waves at 6 distinct wavevectors, on a superlattice that is at least 11 Å across.", "The LO–TO splitting is from Born charges and ε∞ found by perturbation theory with r²SCAN.", "The sums over the modes are given whether or not the crystal survives to each temperature, and leave out anharmonicity and thermal expansion.", "An instability between the calculated wavevectors could be missed, as could a weak one to a uniform strain.", "The Debye temperature is that of a Debye spectrum with the same mean frequency, and can lie far from the usual one, which rests on the sound waves.", "The dispersion's lines are in the reciprocal axes of the conventional cell, and run from Γ up to the wave that doubles the primitive cell. A point with * is interpolated, which is least sure for the lowest branches, and can make a real mode imaginary. At ζ = 0 the longitudinal modes have their shift for that direction.", "Wavevectors q are in the reciprocal axes of the conventional cell. After ≡ comes the shortest equivalent one.", "The values leave out spin–orbit coupling."], "values": {"has_imaginary_modes": false, "highest_frequency_cm-1": 644, "optical_frequencies_at_gamma_cm-1": [114, 128, 128, 137, 174, 179, 214, 226, 248, 248, 249, 257, 285, 286, 290, 292, 295, 384, 420, 423, 432, 435, 437, 438, 452, 452, 487, 489, 511, 511, 594, 599, 627], "frequencies_at_zone_boundary_cm-1": {"q = (0, 0, 1/2)": [67, 67, 114, 125, 163, 163, 174, 175, 179, 213, 228, 248, 251, 253, 257, 285, 286, 291, 295, 311, 424, 425, 426, 430, 438, 443, 446, 446, 487, 489, 511, 511, 594, 599, 604, 644], "q = (1, 0, 0) ≡ (0, 1, 0)": [88, 90, 99, 110, 117, 144, 173, 200, 201, 207, 216, 225, 260, 260, 273, 283, 300, 348, 350, 355, 360, 364, 366, 371, 433, 441, 448, 450, 490, 491, 518, 542, 546, 624, 631, 634], "q = (1/2, 1/2, 1/2)": [90, 99, 109, 113, 124, 153, 159, 191, 204, 205, 213, 217, 264, 270, 276, 279, 293, 348, 353, 355, 364, 366, 369, 373, 432, 440, 442, 444, 450, 451, 518, 565, 566, 616, 622, 634], "q = (1/2, 1/2, 0)": [92, 98, 105, 118, 121, 154, 169, 200, 201, 209, 219, 251, 260, 261, 265, 282, 298, 321, 350, 354, 360, 366, 375, 428, 446, 448, 449, 456, 474, 475, 518, 551, 554, 614, 622, 628], "q = (1, 0, 1/2) ≡ (0, 1, 1/2)": [98, 101, 115, 124, 130, 151, 169, 181, 204, 207, 209, 251, 260, 271, 273, 283, 286, 321, 356, 358, 371, 375, 377, 422, 427, 428, 446, 448, 449, 456, 518, 570, 572, 612, 615, 618]}, "dispersion_cm-1": {"(ζ, 0, 0)": {"ζ = 0": [0, 0, 0, 114, 128, 137, 159, 174, 179, 215, 226, 248, 249, 256, 285, 286, 289, 290, 295, 381, 420, 423, 432, 435, 437, 438, 452, 452, 487, 489, 511, 511, 594, 599, 614, 627], "ζ = 1/2*": [80, 100, 108, 114, 125, 148, 181, 189, 205, 208, 229, 234, 250, 271, 272, 297, 301, 305, 337, 357, 383, 384, 387, 389, 426, 432, 439, 477, 483, 486, 530, 532, 560, 614, 618, 633], "ζ = 1": [88, 90, 99, 110, 117, 144, 173, 200, 201, 207, 216, 225, 260, 260, 273, 283, 300, 348, 350, 355, 360, 364, 366, 371, 433, 441, 448, 450, 490, 491, 518, 542, 546, 624, 631, 634]}, "(0, ζ, 0)": {"ζ = 0": [0, 0, 0, 114, 128, 137, 161, 174, 179, 214, 227, 248, 248, 257, 285, 286, 290, 292, 295, 384, 420, 423, 432, 435, 437, 438, 452, 452, 487, 489, 511, 511, 594, 599, 614, 627], "ζ = 1/2*": [65, 70, 108, 112, 125, 143, 157, 166, 193, 212, 226, 243, 245, 255, 268, 284, 302, 305, 330, 356, 387, 397, 407, 415, 442, 448, 457, 474, 479, 480, 484, 510, 597, 617, 620, 627], "ζ = 1": [88, 90, 99, 110, 117, 144, 173, 200, 201, 207, 216, 225, 260, 260, 273, 283, 300, 348, 350, 355, 360, 364, 366, 371, 433, 441, 448, 450, 490, 491, 518, 542, 546, 624, 631, 634]}, "(0, 0, ζ)": {"ζ = 0": [0, 0, 0, 114, 128, 128, 137, 174, 179, 214, 226, 248, 248, 249, 257, 285, 286, 290, 295, 362, 420, 423, 432, 435, 437, 438, 452, 452, 487, 489, 511, 511, 594, 599, 611, 627], "ζ = 1/4*": [52, 52, 100, 114, 144, 145, 145, 176, 177, 219, 220, 249, 250, 253, 254, 284, 289, 292, 292, 340, 421, 423, 428, 434, 439, 440, 449, 449, 489, 490, 510, 510, 594, 599, 607, 637], "ζ = 1/2": [67, 67, 114, 125, 163, 163, 174, 175, 179, 213, 228, 248, 251, 253, 257, 285, 286, 291, 295, 311, 424, 425, 426, 430, 438, 443, 446, 446, 487, 489, 511, 511, 594, 599, 604, 644]}}, "density_of_states": {"bin_width_cm-1": 40, "percent_of_modes": [0, 1, 9, 6, 6, 9, 9, 8, 5, 8, 9, 10, 5, 3, 2, 9, 0]}, "mean_frequency_cm-1": 334, "mean_frequency_by_element_cm-1": {"Ca": 250, "Hf": 143, "Zr": 205, "N": 461}, "debye_temperature_of_the_mean_frequency_K": 641, "widest_gap_cm-1": 0, "zero_point_energy_meV_per_atom": 62.1, "vibrational_free_energy_meV_per_atom": {"50 K": 62, "100 K": 61, "200 K": 52, "298 K": 36, "600 K": -51, "1000 K": -222}, "vibrational_entropy_J_per_K_mol_atoms": {"50 K": 1.0, "100 K": 4.3, "200 K": 12.3, "298 K": 19.4, "600 K": 34.7, "1000 K": 47.0}, "isochoric_heat_capacity_J_per_K_mol_atoms": {"50 K": 2.5, "100 K": 7.7, "200 K": 15.7, "298 K": 19.7, "600 K": 23.4, "1000 K": 24.4}, "isochoric_specific_heat_at_298_K_J_per_g_K": 0.363, "mean_on_site_force_constant_N_per_m": {"Ca": 158, "Hf": 272, "Zr": 270, "N": 184}, "rms_displacement_along_one_axis_at_298_K_Å": {"Ca": 0.064, "Hf": 0.057, "Zr": 0.058, "N": 0.065}, "rms_displacement_along_one_axis_at_0_K_Å": {"Ca": 0.043, "Hf": 0.028, "Zr": 0.033, "N": 0.053}, "rms_displacement_by_axis_at_298_K_Å": {"Ca": {"a": 0.065, "b": 0.065, "c": 0.064}, "Hf": {"a": 0.057, "b": 0.057, "c": 0.057}, "Zr": {"a": 0.058, "b": 0.059, "c": 0.058}, "N": {"a": 0.065, "b": 0.065, "c": 0.064}}}, "structure": {"cell": {"a": 5.697, "b": 9.867, "c": 5.901, "beta": 108.77}, "sites": [["Ca", "2a", 0, 0, 0], ["Ca", "4g", 0, 0.3333, 0], ["Hf", "4h", 0, 0.1667, 0.5], ["Zr", "2d", 0, 0.5, 0.5], ["N", "4i", 0.2357, 0, 0.7136], ["N", "8j", 0.2389, 0.3322, 0.7136]], "relaxed_in": "r²SCAN", "starting_structure": "a calculated one from the Alexandria database"}, "ground_state": {"method": "r²SCAN", "program": "dft", "energy_above_hull_meV_per_atom": 1, "magnetic_order": "none"}, "notes_on_the_results": {"notes": ["The optical frequencies at Γ are without the shift of the longitudinal modes, which takes none above the highest.", "The zone's boundary is listed only where a wave doubles the cell. The softest mode there has 80% of its kinetic energy on Hf and 18% on Zr, and moves the atoms mostly along a.", "The spectrum has no gap wider than 6 cm⁻¹.", "The remaining notes are on the crystal's structure and ground state.", "At its size, the gap in r²SCAN is typically 20 to 40% too narrow, by our tests, and can be under half the real one."]}, "run_times": {"this_property": ["r²SCAN single point, 99 runs: from 15 s (12 atoms, 360 k-points) to 60 s (24 atoms, 180 k-points) on 16 vCPUs, summing to 60 min.", "r²SCAN DFPT permittivity and Born charges with their ground state (12 atoms, 100 k-points, further k-points of its own for the field's response): 45 s on 16 vCPUs (AMD EPYC).", "phonopy, phonon spectrum and thermal properties from given force constants (12 atoms): 12 s on 4 vCPUs (Intel Xeon).", "phonopy, phonon density of states from given force constants (12 atoms): 5 s on 4 vCPUs (Intel Xeon).", "phonopy, phonon dispersion from given force constants (12 atoms): 2 s on 4 vCPUs (Intel Xeon).", "Together these used 16 vCPU-hours."]}}